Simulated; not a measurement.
{"formula": "SnO2", "space_group": "Pa-3", "property": "point defect", "of": {"defect": "Ga on Sn's site"}, "method": {"name": "r²SCAN supercell at one k-point, searched from several starting structures in PBEsol, corrected for its size, and set against HSE06's band edges", "program": "VASP 6.6.1, with our DFT code for the band edges and the permittivity, and pydefect 0.10.1 for the correction", "known_error": "Twenty-four acceptors' levels were 0.26 eV from measured ones on average, and mostly too deep, and localised holes were up to 0.8 eV too deep; formation energies were 0.5 eV off for Schottky and Frenkel pairs, nearly all in halides, and a like calculation of neutral oxygen vacancies was 0.8 eV off."}, "notes": ["O₂ is taken as no richer than at 1000 K and 1 bar, and all else is at 0 K.", "The remaining notes are on the crystal's structure and ground state.", "The gap of an oxide of Zn, Cd, In or tetravalent Sn in r²SCAN is often half the real one."], "caution": "Some of these results are doubtful; see the notes after them.", "structure": {"cell": {"a": 5.101}, "sites": [["Sn", "4a", 0, 0, 0], ["O", "8c", 0.3397, 0.3397, 0.3397]], "relaxed_in": "r²SCAN", "starting_structure": "a calculated one from the Materials Project"}, "values": {"host_band_gap_eV": 2.57, "stable_charges": [2, 1, 0, -1], "transition_levels": [{"charges": "+2/+1", "above_valence_band_eV": 0.88, "below_conduction_band_eV": 1.69}, {"charges": "+1/0", "above_valence_band_eV": 0.94, "below_conduction_band_eV": 1.63}, {"charges": "0/-1", "above_valence_band_eV": 1.0, "below_conduction_band_eV": 1.57, "kind": "hole localised at the defect"}], "formation_energy_with_fermi_level_at_valence_band_top_eV": {"+2": 0.61, "+1": 1.49, "0": 2.43, "-1": 3.42}, "formation_energy_with_fermi_level_in_mid_gap_eV": 2.14, "growth_for_these_energies": {"favours_the_defect": "most", "chemical_potentials_from_elements_at_0_K_eV": {"Ga": -3.61, "Sn": -3.11}, "in_equilibrium_with": ["O₂ gas at 1000 K and 1 bar", "solid Ga₄SnO₈ (structure by analogy)"]}, "unpaired_electrons": {"+2": 1, "+1": 0, "0": 1, "-1": 0}, "capture_of_a_carrier": {"charge_before": 0, "captures": "electron", "zero_phonon_line_eV": 1.57, "relaxation_energy_eV": 1.02, "mean_phonon_energy_meV": 51, "huang_rhys_factor": 20.1, "classical_barrier_to_nonradiative_capture_eV": 0.08, "emission_peak_if_radiative_eV": null, "emission_width_at_300_K_eV": null}}, "ground_state": {"method": "r²SCAN", "program": "our DFT code", "energy_above_hull_meV_per_atom": 99, "magnetic_order": "none"}, "notes_on_the_results": {"notes": ["Charges from +3 to −1 were calculated, in a supercell of 96 atoms whose images lie 10.2 Å apart. There, at one mean-value k-point, away from Γ, VASP relaxed 17 defect structures with PBEsol, and then, with r²SCAN, the best at each charge that the defect held. A relaxation stops, often at its first step in the second functional, once it is predicted to gain under 4 meV more in the first or 8 meV in the second, and that gain is counted. One that runs out of steps may have up to 50 meV left. The size correction (after Kumagai and Oba) uses a static permittivity of 21.", "Aligned by the mean electrostatic potential, HSE06's valence-band top lies 0.85 eV below r²SCAN's, and its conduction-band bottom 0.09 eV above r²SCAN's, whose gap is 1.62 eV with the supercell's settings. These values leave out spin–orbit coupling, which hardly changes the ground state's gap. Unless it is said below, a deep level stays put while those edges move, so its depth changes by that edge's shift.", "At the level (0/−1) the hole is localised on a single O (one with 1 Ga and 2 Sn neighbours). Its energy is taken from the orbital that it empties, in the distorted cell with that orbital filled, since r²SCAN would spread it out, and moves with the valence-band top from r²SCAN to HSE06.", "At a charge of −1, it has 6 O at 2.03 Å, where Sn had 6 O at 2.08 Å. At a charge of +1, it has 5 O at 1.88 to 2.05 Å, where Sn had 6 O at 2.08 Å (of which 1 O is now 2.40 Å away), and lies 0.3 Å off the site, and one O atom has moved 1.1 Å off its site, and two O have formed a bond of 1.50 Å. At a charge of +2, with one unpaired electron and 65% of the atoms' spin on two O, it has 5 O at 1.85 to 2.12 Å, where Sn had 6 O at 2.08 Å (of which 1 O is now 2.44 Å away), and lies 0.4 Å off the site, and one O atom has moved 1.2 Å off its site, and two O have formed a bond of 1.45 Å. At a charge of 0 the defect has the localised hole. 66% of its orbital is on one O, with 16% on another O nearby. The first O's bond to Ga, of 2.03 Å, lengthens by 0.11 Å, and its 2 bonds to Sn, of 2.07 Å, lengthen by 0.10 Å. Farther out, one O at 2.86 Å moves most, by 0.20 Å inwards.", "At a charge of 0 the defect can capture an electron from the conduction-band bottom, which frees 1.57 eV. The atoms then move, by 2.4 amu^½ Å in mass-weighted distance, and give 1.02 eV to phonons, so the emission peaks at 0.55 eV. Of that relaxation, 0.31 eV is the correction for the cell's size, mostly for the ions' polarisation beyond it. The motion and its forces are only those within the cell. By the forces that set off that motion, the phonons' mean energy is 51 meV, and so the Huang–Rhys factor is 20. That makes the band 0.53 eV wide at half its height in the cold, and 0.62 eV at 300 K. The two states' parabolas cross 0.08 eV up, which is the classical barrier to capture without light. Any error in HSE06's gap passes into these energies. Stiff modes rule the phonons' mean energy, so the Huang–Rhys factor is a lower bound. By these energies so much of what the capture frees goes to phonons that it would hardly give light, so its peak and width are only for information. In our tests in GaN, this method's emission peaks were 0.15 to 0.9 eV too low.", "By this method a hole also traps itself in the perfect crystal, by 0.64 eV, so no more than the rest of its depth binds it to the defect.", "With the Fermi level at the valence-band top, the formation energy is 1.92 eV at a charge of +3. By these runs that charge is never stable, and in a larger cell the defect may not keep it.", "The charges +1 and 0 are stable by 0.03 eV at most, which is within this method's error, so they may not all be stable. This Ga has no valence electron left to give once the defect's charge is −1, so at +1 the further holes are on the host's atoms. Only the nearest neighbours are listed, so longer bonds may be left out. HSE06 often makes so wide a gap too narrow, by a few tenths of an eV or, in the widest, by over 2 eV, so levels may lie further from one edge or both than is given, and one just inside the true gap may be missed. The edges' error also passes into the formation energies of charged states, and of those with a shallow or localised carrier.", "The remaining notes are on the crystal's structure and ground state.", "The crystal lies 99 meV per atom above another structure of this formula, one from the Materials Project in space group P4_2/mnm."]}, "run_times": {"this_property": ["Our DFT code, r²SCAN single point (12 atoms, 5×5×5 k-mesh): 7 s on 4 vCPUs (Intel Xeon).", "Our DFT code, HSE06 single point with band energies (12 atoms, 5×5×5 k-mesh, bands at 1 k-point): 22 s on 16 vCPUs (Intel Xeon).", "Our DFT code, r²SCAN single point with band energies (12 atoms, 128 k-points, bands at 4 k-points): 6 s on 4 vCPUs (Intel Xeon).", "Our DFT code, r²SCAN DFPT Γ-point phonons, permittivity and Born charges with their ground state (12 atoms, 108 k-points, further k-points of its own for the field's response): 27 s on 16 vCPUs (AMD EPYC).", "pydefect, finite-size charge corrections, 23 runs: 2 to 5 s each on 4 vCPUs, summing to 58 s.", "Its runs, timed or not, include those on the perfect crystal, and any on an element, but not those behind its hull of competing phases."]}}